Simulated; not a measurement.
{"formula": "VPd6Au5", "space_group": "Cmmm", "property": "Bader charges", "method": {"name": "r²SCAN, with Bader's analysis of the density", "program": "our DFT code", "known_error": "In our tests on over 100 crystals, our DFT code's and VASP's mean charges of an element differed by 0.01 e in the median, and by about 0.3 e at most, in perchlorates, where our DFT code's match a calculation with all the electrons."}, "notes": ["Sites are numbered by element in the order of the structure's list, and are given only where an element's atoms differ by 0.05 e or more.", "A Bader charge is not an oxidation state: in a salt it's usually smaller, and in an alloy it also counts how the atoms share the space.", "Our own script averages the atoms' charges, and gives any maximum of the density on a bond between two like atoms of a non-metal or metalloid to those atoms.", "Electrons between the atoms, as in an electride, count as an atom's unless the density has a maximum there.", "The values leave out spin–orbit coupling.", "The remaining notes are on the crystal's structure and ground state.", "r²SCAN can give a metal moments that are too large, or that the real one lacks, and can choose the wrong order."], "caution": "The crystal's structure or ground state is in some doubt; see the notes after the results.", "structure": {"cell": {"a": 4.024, "b": 12.168, "c": 7.787}, "sites": [["V", "2a", 0, 0, 0], ["Pd", "4l", 0, 0.5, 0.2383], ["Pd", "8n", 0, 0.1646, 0.2451], ["Au", "2d", 0, 0, 0.5], ["Au", "4i", 0, 0.3362, 0], ["Au", "4j", 0, 0.3346, 0.5]], "relaxed_in": "r²SCAN", "starting_structure": "a calculated one from the Alexandria database"}, "values": {"mean_charges_e": {"V": 1.34, "Pd": -0.07, "Au": -0.19}, "charges_of_unlike_sites_e": {"Pd1": -0.13, "Pd2": -0.04, "Au1": -0.09, "Au2": -0.31, "Au3": -0.11}, "mean_basin_volumes_Å3": {"V": 10.2, "Pd": 15.5, "Au": 17.5}}, "ground_state": {"method": "r²SCAN", "program": "our DFT code", "energy_above_hull_meV_per_atom": 0, "magnetic_order": "antiferromagnetic"}, "notes_on_the_results": {"notes": ["The remaining notes are on the crystal's structure and ground state.", "Relaxing the crystal in its magnetic order failed or led to another order, so its structure is not its own minimum."]}, "run_times": {"this_property": ["Our DFT code, r²SCAN single point with Bader charges (24 atoms, 288 k-points, spin-polarised): 3.6 min on 16 vCPUs (Intel Xeon)."]}}